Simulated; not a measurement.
{"formula": "Ba6SrZr(BO3)6", "space_group": "R-3", "property": "orbital make-up of the electronic states", "method": {"name": "r²SCAN, with Löwdin's projections of the states", "program": "our DFT code", "known_error": "In our tests on 61 crystals, our DFT code and VASP agreed within 0.05 eV on a centre and 1 point on a share nine times in ten, but another choice of orbitals often changes a share by 10 to 60% of itself, and typically moves a centre by 0.1 eV, or by 0.3 for an early metal's d and 0.7 for a metal's p."}, "notes": ["Our DFT code projects the states on free atoms' orbitals, made orthogonal by Löwdin's method, and our own script averages over energy, so counts and shares are approximate.", "A shell's centre is the mean energy of the middle 80% of its filled states, over all its element's atoms, and its marks are the means around their 10% and 90% points. Its count includes its share of the bonds, so a formally empty shell has one too.", "What a shell has below the lowest energy that is counted, as in the 2s bands of N, O and F, is left out, so its count can be short.", "Energies are from the valence-band top, and states are counted down to −12 eV, or −17 for Ba 5p. A shell may have gaps between its marks, so its centre is a mean and needn't be a level. Weight in a distant band can pull a mark far out, and the centre too.", "The shares of the highest filled and the lowest empty state are means over any states that are degenerate with them. Those within 0.3 eV can differ, since a flatter band nearby can outweigh that state.", "The rest of the states lies in shells that aren't named, such as most elements' outer s, or in no orbital, as between the atoms. Most metals' empty p shells aren't projected on, so their neighbours' counts and shares take in part of that weight.", "The empty d shells of Ba and Sr are projected on for the shares, and not for the counts.", "The d shells of Ba and Sr are wide enough to take in part of the neighbours' states, so their weight in the filled states can be too high.", "These states are calculated without spin–orbit coupling, which would split Ba 5p.", "The remaining notes are on the crystal's structure and ground state.", "The gap in r²SCAN is typically 20 to 30% too narrow, by our tests."], "values": {"filled_shells": {"Ba 5p": {"electrons_per_atom": 5.9, "centre_eV": -10.51, "lower_mark_eV": -10.8, "upper_mark_eV": -9.4}, "Zr 4d": {"electrons_per_atom": 1.8, "centre_eV": -3.99, "lower_mark_eV": -6.3, "upper_mark_eV": -1.6}, "B 2p": {"electrons_per_atom": 1.1, "centre_eV": -3.9, "lower_mark_eV": -5.6, "upper_mark_eV": -2.8}, "O 2p": {"electrons_per_atom": 5.1, "centre_eV": -2.33, "lower_mark_eV": -5.1, "upper_mark_eV": -0.4}}, "shares_within_0.3_eV_of_the_valence_band_top_percent": {"O 2p": 93, "Ba 5d": 3, "the rest": 3}, "shares_within_0.3_eV_of_the_conduction_band_bottom_percent": {"Zr 4d": 70, "O 2p": 13, "Ba 5d": 8, "B 2p": 4, "the rest": 5}, "shares_of_the_highest_filled_state_percent": {"O 2p": 95, "Ba 5d": 2, "the rest": 3}, "shares_of_the_lowest_empty_state_percent": {"Zr 4d": 65, "O 2p": 7, "Ba 5d": 6, "B 2p": 2, "Sr 4d": 1, "the rest": 19}}, "structure": {"cell": {"a": 12.984, "c": 9.626}, "sites": [["Ba", "18f", 0.0371, 0.4678, 0.3092], ["Sr", "3a", 0, 0, 0], ["Zr", "3b", 0, 0, 0.5], ["B", "18f", 0.0595, 0.1924, 0.2433], ["O", "18f", 0.0091, 0.2575, 0.1994], ["O", "18f", 0.0378, 0.8692, 0.1605], ["O", "18f", 0.0422, 0.1516, 0.3822]], "relaxed_in": "r²SCAN", "starting_structure": "a calculated one from the Materials Cloud three-dimensional crystals database, as copied in the data set Massive Atomic Diversity"}, "ground_state": {"method": "r²SCAN", "program": "our DFT code", "energy_above_hull_meV_per_atom": 0, "magnetic_order": "none"}, "notes_on_the_results": {"notes": ["The highest energy at which Ba 5p holds most of the states is −10.23 eV, and the next band begins 3.85 eV above that."]}, "run_times": {"this_property": ["Our DFT code, r²SCAN single point with density of states, 2 runs (32 atoms, 4×4×4 k-mesh, 8×8×8 k-mesh for the density of states): 37 to 42 s each on 16 vCPUs (AMD EPYC).", "Of these, the runs added for the analysis of the shells used 11 vCPU-minutes.", "Of these, the runs added for the analysis of the band edges used 9.9 vCPU-minutes."]}}